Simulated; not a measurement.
{"formula": "SrBi2Ta2O9", "space_group": "Aea2", "property": "infrared spectrum", "method": {"name": "r²SCAN, from the harmonic vibrations at Γ and the Born charges", "program": "dft", "known_error": "In our tests of r²SCAN on 200 measured infrared and Raman lines of 41 crystals, half of the frequencies were within 1.6% and nine in ten within 7%, soft ones worst, but no intensity was compared with a measurement."}, "notes": ["By symmetry, the optical modes are 20A2, seen in Raman spectra alone; and 19A1 + 21B1 + 21B2, seen in both Raman and infrared spectra.", "Only a few kinds of bond are examined in naming a mode's motion, so it may also stretch others.", "The lines are at their harmonic, transverse frequencies, and a negative one is imaginary. Stability away from Γ wasn't calculated. Intensities are areas, averaged over directions and for a mole of the formula as it's written. A relative one has the largest as 100, and is null where symmetry forbids the line. Brackets give the direction of the field that is absorbed. Only the main shares of the kinetic energy are given.", "r²SCAN can greatly overstate the polar distortion of a salt of Pb or Bi, and the frequencies and the static permittivity may then be well off.", "The values leave out spin–orbit coupling."], "caution": "Some of these results are doubtful; see the notes after them.", "values": {"infrared_active_lines": 61, "strongest_line_cm-1": null, "as_calculated_for_the_unstable_structure": {"strongest_line_cm-1": 164, "its_intensity_km_per_mol": 3519, "total_intensity_km_per_mol": 21083, "highest_polar_longitudinal_frequency_cm-1": 937, "lines": [{"frequency_cm-1": -49, "symmetry": "B2 (∥ b)", "relative_intensity": 1, "raman_active": true, "kinetic_energy": "O 93%"}, {"frequency_cm-1": 19, "symmetry": "A1 (∥ c)", "relative_intensity": 0, "raman_active": true, "kinetic_energy": "Bi 75%, O 23%"}, {"frequency_cm-1": 30, "symmetry": "B1 (∥ a)", "relative_intensity": 1, "raman_active": true, "kinetic_energy": "Bi 53%, Ta 28%"}, {"frequency_cm-1": 48, "symmetry": "B2 (∥ b)", "relative_intensity": 10, "raman_active": true, "kinetic_energy": "Bi 43%, O 37%, Ta 18%"}, {"frequency_cm-1": 49, "symmetry": "A1 (∥ c)", "relative_intensity": 0, "raman_active": true, "kinetic_energy": "O 88%"}, {"frequency_cm-1": 59, "symmetry": "A2", "relative_intensity": null, "raman_active": true, "kinetic_energy": "Bi 96%"}, {"frequency_cm-1": 60, "symmetry": "A1 (∥ c)", "relative_intensity": 0, "raman_active": true, "kinetic_energy": "Bi 46%, Ta 28%, O 16%"}, {"frequency_cm-1": 71, "symmetry": "B2 (∥ b)", "relative_intensity": 0, "raman_active": true, "kinetic_energy": "O 67%"}, {"frequency_cm-1": 75, "symmetry": "A2", "relative_intensity": null, "raman_active": true, "kinetic_energy": "Ta 77%, O 19%"}, {"frequency_cm-1": 77, "symmetry": "B2 (∥ b)", "relative_intensity": 0, "raman_active": true, "kinetic_energy": "Bi 79%"}, {"frequency_cm-1": 84, "symmetry": "A2", "relative_intensity": null, "raman_active": true, "kinetic_energy": "O 55%, Bi 22%"}, {"frequency_cm-1": 84, "symmetry": "B1 (∥ a)", "relative_intensity": 0, "raman_active": true, "kinetic_energy": "Bi 69%, Ta 28%"}, {"frequency_cm-1": 87, "symmetry": "B2 (∥ b)", "relative_intensity": 3, "raman_active": true, "kinetic_energy": "Ta 68%, Bi 15%"}, {"frequency_cm-1": 95, "symmetry": "A2", "relative_intensity": null, "raman_active": true, "kinetic_energy": "Bi 96%"}, {"frequency_cm-1": 108, "symmetry": "A2", "relative_intensity": null, "raman_active": true, "kinetic_energy": "Bi 73%, O 17%"}, {"frequency_cm-1": 121, "symmetry": "B1 (∥ a)", "relative_intensity": 0, "raman_active": true, "kinetic_energy": "Ta 50%, Bi 37%"}, {"frequency_cm-1": 124, "symmetry": "A1 (∥ c)", "relative_intensity": 3, "raman_active": true, "kinetic_energy": "Sr 74%, Ta 18%"}, {"frequency_cm-1": 124, "symmetry": "B1 (∥ a)", "relative_intensity": 7, "raman_active": true, "kinetic_energy": "Sr 80%"}, {"frequency_cm-1": 127, "symmetry": "A1 (∥ c)", "relative_intensity": 5, "raman_active": true, "kinetic_energy": "Ta 59%, O 20%, Bi 20%"}, {"frequency_cm-1": 128, "symmetry": "B2 (∥ b)", "relative_intensity": 0, "raman_active": true, "kinetic_energy": "Sr 72%, Bi 16%"}, {"frequency_cm-1": 131, "symmetry": "B1 (∥ a)", "relative_intensity": 0, "raman_active": true, "kinetic_energy": "Sr 98%"}, {"frequency_cm-1": 131, "symmetry": "A2", "relative_intensity": null, "raman_active": true, "kinetic_energy": "Sr 69%, O 19%"}, {"frequency_cm-1": 139, "symmetry": "B2 (∥ b)", "relative_intensity": 0, "raman_active": true, "kinetic_energy": "Bi 66%, O 18%"}, {"frequency_cm-1": 148, "symmetry": "A1 (∥ c)", "relative_intensity": 0, "raman_active": true, "kinetic_energy": "O 67%, Bi 17%"}, {"frequency_cm-1": 155, "symmetry": "B1 (∥ a)", "relative_intensity": 0, "raman_active": true, "kinetic_energy": "Bi 88%"}, {"frequency_cm-1": 157, "symmetry": "A1 (∥ c)", "relative_intensity": 0, "raman_active": true, "kinetic_energy": "Bi 63%, O 21%, Ta 15%"}, {"frequency_cm-1": 162, "symmetry": "B2 (∥ b)", "relative_intensity": 0, "raman_active": true, "kinetic_energy": "Sr 74%, Ta 20%"}, {"frequency_cm-1": 164, "symmetry": "B1 (∥ a)", "relative_intensity": 100, "raman_active": true, "kinetic_energy": "O 74%, Ta 24%"}, {"frequency_cm-1": 178, "symmetry": "A1 (∥ c)", "relative_intensity": 1, "raman_active": true, "kinetic_energy": "O 85%"}, {"frequency_cm-1": 188, "symmetry": "A1 (∥ c)", "relative_intensity": 94, "raman_active": true, "kinetic_energy": "O 82%, Ta 16%"}, {"frequency_cm-1": 188, "symmetry": "A2", "relative_intensity": null, "raman_active": true, "kinetic_energy": "Ta 81%, O 16%"}, {"frequency_cm-1": 194, "symmetry": "B2 (∥ b)", "relative_intensity": 0, "raman_active": true, "kinetic_energy": "O 68%, Ta 27%"}, {"frequency_cm-1": 201, "symmetry": "A2", "relative_intensity": null, "raman_active": true, "kinetic_energy": "O 83%"}, {"frequency_cm-1": 203, "symmetry": "B1 (∥ a)", "relative_intensity": 0, "raman_active": true, "kinetic_energy": "O 93%"}, {"frequency_cm-1": 207, "symmetry": "B1 (∥ a)", "relative_intensity": 0, "raman_active": true, "kinetic_energy": "O 66%, Ta 33%"}, {"frequency_cm-1": 213, "symmetry": "B2 (∥ b)", "relative_intensity": 15, "raman_active": true, "kinetic_energy": "O 84%, Ta 15%"}, {"frequency_cm-1": 223, "symmetry": "A2", "relative_intensity": null, "raman_active": true, "kinetic_energy": "O 97%"}, {"frequency_cm-1": 235, "symmetry": "B1 (∥ a)", "relative_intensity": 10, "raman_active": true, "kinetic_energy": "O 96%"}, {"frequency_cm-1": 238, "symmetry": "A2", "relative_intensity": null, "raman_active": true, "kinetic_energy": "Ta 62%, O 34%"}, {"frequency_cm-1": 245, "symmetry": "B2 (∥ b)", "relative_intensity": 58, "raman_active": true, "kinetic_energy": "O 89%"}, {"frequency_cm-1": 248, "symmetry": "A1 (∥ c)", "relative_intensity": 34, "raman_active": true, "kinetic_energy": "O 89%"}, {"frequency_cm-1": 268, "symmetry": "A2", "relative_intensity": null, "raman_active": true, "kinetic_energy": "O 100%"}, {"frequency_cm-1": 274, "symmetry": "A1 (∥ c)", "relative_intensity": 0, "raman_active": true, "kinetic_energy": "Ta 81%, O 18%"}, {"frequency_cm-1": 274, "symmetry": "B2 (∥ b)", "relative_intensity": 1, "raman_active": true, "kinetic_energy": "O 72%, Ta 19%"}, {"frequency_cm-1": 279, "symmetry": "B1 (∥ a)", "relative_intensity": 4, "raman_active": true, "kinetic_energy": "O 94%"}, {"frequency_cm-1": 285, "symmetry": "B1 (∥ a)", "relative_intensity": 0, "raman_active": true, "kinetic_energy": "Ta 63%, O 37%"}, {"frequency_cm-1": 295, "symmetry": "A1 (∥ c)", "relative_intensity": 2, "raman_active": true, "kinetic_energy": "O 96%"}, {"frequency_cm-1": 297, "symmetry": "A2", "relative_intensity": null, "raman_active": true, "kinetic_energy": "O 91%"}, {"frequency_cm-1": 302, "symmetry": "B1 (∥ a)", "relative_intensity": 0, "raman_active": true, "kinetic_energy": "O 99%"}, {"frequency_cm-1": 308, "symmetry": "B2 (∥ b)", "relative_intensity": 0, "raman_active": true, "kinetic_energy": "O 60%, Ta 31%"}, {"frequency_cm-1": 329, "symmetry": "B2 (∥ b)", "relative_intensity": 26, "raman_active": true, "kinetic_energy": "O 86%"}, {"frequency_cm-1": 346, "symmetry": "A2", "relative_intensity": null, "raman_active": true, "kinetic_energy": "O 77%, Ta 21%"}, {"frequency_cm-1": 350, "symmetry": "A1 (∥ c)", "relative_intensity": 0, "raman_active": true, "kinetic_energy": "O 97%"}, {"frequency_cm-1": 357, "symmetry": "A1 (∥ c)", "relative_intensity": 0, "raman_active": true, "kinetic_energy": "O 99%"}, {"frequency_cm-1": 369, "symmetry": "B1 (∥ a)", "relative_intensity": 0, "raman_active": true, "kinetic_energy": "O 99%"}, {"frequency_cm-1": 404, "symmetry": "B2 (∥ b)", "relative_intensity": 2, "raman_active": true, "kinetic_energy": "O 94%"}, {"frequency_cm-1": 430, "symmetry": "A1 (∥ c)", "relative_intensity": 0, "raman_active": true, "kinetic_energy": "O 88%"}, {"frequency_cm-1": 433, "symmetry": "B1 (∥ a)", "relative_intensity": 0, "raman_active": true, "kinetic_energy": "O 100%"}, {"frequency_cm-1": 436, "symmetry": "A1 (∥ c)", "relative_intensity": 0, "raman_active": true, "kinetic_energy": "O 98%"}, {"frequency_cm-1": 438, "symmetry": "B2 (∥ b)", "relative_intensity": 0, "raman_active": true, "kinetic_energy": "O 96%"}, {"frequency_cm-1": 441, "symmetry": "A2", "relative_intensity": null, "raman_active": true, "kinetic_energy": "O 97%"}, {"frequency_cm-1": 442, "symmetry": "A2", "relative_intensity": null, "raman_active": true, "kinetic_energy": "O 99%"}, {"frequency_cm-1": 450, "symmetry": "A2", "relative_intensity": null, "raman_active": true, "kinetic_energy": "O 100%"}, {"frequency_cm-1": 475, "symmetry": "B1 (∥ a)", "relative_intensity": 0, "raman_active": true, "kinetic_energy": "O 99%", "motion": "stretches Ta–O"}, {"frequency_cm-1": 483, "symmetry": "B1 (∥ a)", "relative_intensity": 14, "raman_active": true, "kinetic_energy": "O 99%"}, {"frequency_cm-1": 516, "symmetry": "B1 (∥ a)", "relative_intensity": 0, "raman_active": true, "kinetic_energy": "O 97%"}, {"frequency_cm-1": 527, "symmetry": "B2 (∥ b)", "relative_intensity": 56, "raman_active": true, "kinetic_energy": "O 99%", "motion": "stretches Ta–O"}, {"frequency_cm-1": 561, "symmetry": "A2", "relative_intensity": null, "raman_active": true, "kinetic_energy": "O 96%"}, {"frequency_cm-1": 586, "symmetry": "A2", "relative_intensity": null, "raman_active": true, "kinetic_energy": "O 99%", "motion": "stretches Ta–O"}, {"frequency_cm-1": 597, "symmetry": "B2 (∥ b)", "relative_intensity": 0, "raman_active": true, "kinetic_energy": "O 99%", "motion": "stretches Ta–O"}, {"frequency_cm-1": 601, "symmetry": "B1 (∥ a)", "relative_intensity": 67, "raman_active": true, "kinetic_energy": "O 99%", "motion": "stretches Ta–O"}, {"frequency_cm-1": 611, "symmetry": "A1 (∥ c)", "relative_intensity": 63, "raman_active": true, "kinetic_energy": "O 99%", "motion": "stretches Ta–O"}, {"frequency_cm-1": 641, "symmetry": "B1 (∥ a)", "relative_intensity": 0, "raman_active": true, "kinetic_energy": "O 95%", "motion": "stretches Ta–O"}, {"frequency_cm-1": 644, "symmetry": "B2 (∥ b)", "relative_intensity": 8, "raman_active": true, "kinetic_energy": "O 95%", "motion": "stretches Ta–O"}, {"frequency_cm-1": 647, "symmetry": "A1 (∥ c)", "relative_intensity": 1, "raman_active": true, "kinetic_energy": "O 99%", "motion": "stretches Ta–O"}, {"frequency_cm-1": 655, "symmetry": "A2", "relative_intensity": null, "raman_active": true, "kinetic_energy": "O 96%", "motion": "stretches Ta–O"}, {"frequency_cm-1": 656, "symmetry": "B2 (∥ b)", "relative_intensity": 0, "raman_active": true, "kinetic_energy": "O 99%", "motion": "stretches Ta–O"}, {"frequency_cm-1": 763, "symmetry": "B2 (∥ b)", "relative_intensity": 4, "raman_active": true, "kinetic_energy": "O 99%", "motion": "stretches Ta–O"}, {"frequency_cm-1": 782, "symmetry": "A1 (∥ c)", "relative_intensity": 1, "raman_active": true, "kinetic_energy": "O 93%", "motion": "stretches Ta–O"}, {"frequency_cm-1": 934, "symmetry": "A2", "relative_intensity": null, "raman_active": true, "kinetic_energy": "O 100%", "motion": "stretches Ta–O"}, {"frequency_cm-1": 937, "symmetry": "B1 (∥ a)", "relative_intensity": 0, "raman_active": true, "kinetic_energy": "O 100%", "motion": "stretches Ta–O"}]}}, "structure": {"cell": {"a": 5.554, "b": 25.159, "c": 5.585}, "sites": [["Sr", "4a", 0, 0, 0], ["Bi", "8b", -0.0065, 0.2003, 0.1081], ["Ta", "8b", -0.0004, 0.0833, 0.5016], ["O", "4a", 0, 0, 0.4866], ["O", "8b", -0.0113, 0.158, 0.477], ["O", "8b", 0.2384, 0.076, 0.2304], ["O", "8b", 0.2405, 0.4256, 0.2508], ["O", "8b", 0.2545, 0.2499, 0.8035]], "relaxed_in": "r²SCAN", "starting_structure": "a calculated one from the Open Quantum Materials Database"}, "ground_state": {"method": "r²SCAN", "program": "dft", "energy_above_hull_meV_per_atom": 5, "magnetic_order": "none"}, "notes_on_the_results": {"notes": ["The second strongest line, at 188 cm⁻¹, is 94% as strong as the strongest, so a small error could make them change places. No line or strength counts as a value, since the structure is unstable.", "The Born charges, as means over directions and each element's atoms, are 2.56 for Sr, 4.31 for Bi, 7.69 for Ta and −2.95 for O. A line's dipole needn't follow from the mean Born charges, since their principal values run from −5.85 to −1.63 for O.", "An imaginary frequency means that in r²SCAN the crystal would distort along that vibration. Moving the atoms along the vibration at 49i cm⁻¹ would lower the space group to Pc.", "The remaining notes are on the crystal's structure and ground state.", "The crystal lies 5 meV per atom above another structure of this formula, a measured one (COD 1525918) in space group Cmc2_1.", "Without spin–orbit coupling, a wide gap in r²SCAN of an oxide of Bi is typically within about 10% of the measured edge of absorption."]}, "run_times": {"this_property": ["r²SCAN DFPT Γ-point phonons, permittivity and Born charges with their ground state (28 atoms, 48 k-points, further k-points of its own for the field's response): 3.2 min on 16 vCPUs (AMD EPYC)."]}}